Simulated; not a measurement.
{"formula": "RbNdGeS4", "space_group": "P2_1/m", "property": "refractive index and optical absorption", "method": {"name": "r²SCAN+rVV10 by independent particles, moved to HSE06's gap, without excitons, local fields, phonons or spin–orbit coupling", "program": "our DFT code", "known_error": "We have no test with 4f electrons held in the core, and in our tests on 54 other crystals with direct gaps over 1.2 eV, it missed the refractive index measured below the gap by 3% on average."}, "notes": ["The 4f electrons of Nd are held in the core, so every transition from or to them is missing, and the real crystal can absorb light below these onsets.", "The onsets share the error of HSE06's gap. In our tests on six semiconductors with 4f electrons in the core, HSE06's gap was narrower than the measured one, mostly an edge of absorption, by 0.35 eV on average and by up to 0.6.", "Coordinates of k are in the reciprocal axes of the conventional cell.", "The remaining notes are on the crystal's structure and ground state.", "Nd is calculated as trivalent, with its 4f electrons held in the core, so their moment and levels are left out. Its PAW file is pslibrary's, regenerated with an added f projector that was set by agreement with VASP.", "The gap in r²SCAN+rVV10 is usually too narrow, but the 4f levels that are left out, above all Pr's and Tb's, can really lie inside a wide gap, and make the real one narrower still."], "values": {"refractive_index_at_long_wavelengths": 2.2, "electronic_permittivity": 4.85, "refractive_index_at_589_nm": 2.29, "refractive_index_at_589_nm_by_polarisation": {"at 33° from c": 2.24, "along b": 2.29, "at 15° from a": 2.35}, "birefringence_at_long_wavelengths": 0.089, "birefringence_at_589_nm": 0.11, "abbe_number": 18, "onset_of_direct_absorption_at_1_per_μm_eV": 3.65, "onset_above_band_gap_eV": 0.52, "onset_of_direct_absorption_at_10_per_μm_eV": 4.19, "direct_absorption_at_589_nm_per_μm": 0, "efficiency_of_an_ideal_solar_cell_0.5_μm_thick_by_direct_absorption_percent": 0.8}, "structure": {"cell": {"a": 6.56, "b": 6.664, "c": 8.947, "beta": 108.23}, "sites": [["Rb", "2e", 0.2338, 0.25, 0.4367], ["Nd", "2e", 0.2693, 0.25, 0.9482], ["Ge", "2e", 0.7148, 0.25, 0.8207], ["S", "2e", 0.9146, 0.25, 0.071], ["S", "2e", 0.9112, 0.25, 0.664], ["S", "4f", 0.4907, 0.5068, 0.7848]], "relaxed_in": "r²SCAN+rVV10", "starting_structure": "a calculated one from the Alexandria database"}, "ground_state": {"method": "r²SCAN+rVV10", "program": "our DFT code", "energy_above_hull_meV_per_atom": 0, "magnetic_order_without_4f_moments": "none"}, "notes_on_the_results": {"notes": ["Every transition is moved up by 0.63 eV, which makes the least direct gap 3.30 eV, as in HSE06. The band gap in HSE06 is 3.12 eV, and without phonons nothing is absorbed between the two.", "The transition across r²SCAN+rVV10's least direct gap, at a point near k = (0.4, 0, −0.2), is weak: its Kane energy 2|p|²/m is 0.01 eV, as a mean over polarisations. The first transition at that point whose mean Kane energy is 1 eV or more lies 1.00 eV higher.", "Direct absorption that is under 1 per μm, but can still matter in a thick piece, begins at the least direct gap of 3.30 eV.", "Some polarisation reaches 1 per μm at 3.61 eV, and at 3.81 eV all of them do, a spread of 0.20 eV. The first polarisation lies along b and the last nearly perpendicular to the bc plane, 90° apart.", "Up to 10 eV, the mean ε₂, smoothed by 0.1 eV, has a peak of 9.0 at 7.1 eV.", "Sunlight (AM1.5G) offers 1.3 mA/cm² above the band gap of 3.12 eV, of which a film 500 nm thick on a mirror, with no reflection at its front, absorbs 0.3 by direct transitions. With only the radiative loss of a perfect absorber with that gap, a film's efficiency would be 0.8%."]}, "run_times": {"this_property": ["Our DFT code, HSE06 single point with band energies (14 atoms, 24 k-points, bands at 4 k-points): 2.7 min on 16 vCPUs (Intel Xeon).", "Our DFT code, r²SCAN+rVV10 single point with independent-particle optics (14 atoms, 54 k-points, 135 bands, k·p interpolation between the k-points): 2.1 min on 4 vCPUs (Intel Xeon).", "Our DFT code, r²SCAN+rVV10 single point with independent-particle optics (14 atoms, 54 k-points, 1 k-point for the optics, 40 empty bands): 59 s on 4 vCPUs (Intel Xeon).", "Together these used 55 vCPU-minutes."]}}